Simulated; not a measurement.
{"material": "amorphous SiO₂/largely crystalline HfO₂ with an oxide layer of La, at 10.9×10¹⁴ cations/cm²", "family": "thinner and thicker dipole layers between amorphous silica and largely crystalline hafnia", "design": {"dopant": "La", "codopant": null, "share": 50, "cations": 12}, "added_cations_1e14_per_cm2": {"La": 10.88}, "method": "Learned potentials made this structure. NEP89 quenched the two films, and PET-MAD relaxed them, and then, with every mass set to 25 u, melted the middle of the stack at 5000 K, held it at 3200 K for 4.5 ps, cooled it to 1400 K in 9 ps and then to 100 K, and relaxed it. r²SCAN at 500 eV (PAW, Γ point, dipole correction) then relaxed it for up to 12 steps, towards 0.12 eV/Å. Atoms tagged 0 stayed where the potentials put them, and those tagged 2 moved as one body. The undoped stacks' and crystalline oxides' values were calculated beforehand in the DFT code, with the same PAW files. A threshold shift is the vacuum step of a blank, which is the same stack with a layer of HfO₂, less this stack's. The blank's layer has as many cations as this one. What HSE06 adds to the blank is taken from a blank with eight. No cell was tested for whether bonds still join the silica to the hafnia.", "check_against_measurements": "At this dose the method failed its check. With La, Al and Y, mean shifts from the blank were 0.37 V off, where predicting no shift gives 0.29, though the three came out in the measured order. From the stack with no layer, which wasn't the check's zero, they were 0.20 V off. The measured values were interpolated or scaled from other doses, and the other elements and quantities are unchecked at this one. Measured with La alone, in other stacks: −55 mV for each 10¹⁴/cm² (Suarez-Segovia et al., IEEE Electron Device Letters), and −0.35 V from a cap of unknown dose (Sato et al., VLSI Symposium 2008).", "limits": "There is no silicon channel, gate metal or fixed charge, and the layer was put at the interface by hand. The potentials have no explicit long-range electrostatics. PET-MAD's energies favour large dipoles more than r²SCAN's do, so it probably exaggerates differences between layers. The slab's free faces can set its gap. The melt's height is fixed by an assumed volume for each oxide, which the added thickness mostly repeats.", "note": "This is one small glass. Its step scatters from glass to glass by 0.6 to 1.2 V, depending on the layer, so only the mean of many is a prediction. A state's shares are as the DFT code divides it among the atoms, and another division would give other shares.", "zero_of_the_shifts": "The blank only adds HfO₂ to HfO₂, which should shift nothing, yet its vacuum step lies 0.41 ± 0.05 V from that of the stack with no layer, for an unknown cause. So the zero of these shifts is unsure by about that much, and those from the blank were mostly more negative than the measured ones.", "threshold_shift_of_all_cells_V": {"mean": -0.911, "standard_error": 0.063, "cells": 128, "mean_from_the_stack_with_no_layer": -0.501}, "r2SCAN": {"vacuum_step_hafnia_less_silica_eV": -0.389, "slab_gap_eV": 3.717, "highest_filled_state_shares": {"O": 0.94, "Si": 0.0, "Hf": 0.04, "La": 0.02}, "lowest_empty_state_shares": {"O": 0.5, "Si": 0.01, "Hf": 0.14, "La": 0.35}, "threshold_shift_V": -1.048, "largest_force_left_eV_per_angstrom": 0.083, "dopants": {"La": {"effective_coordination_number": 5.64, "oxygen_bond_angstrom": 2.448, "share_of_its_oxygens_on_Si": 0.42, "share_of_its_oxygens_on_Hf": 0.58}}, "Si_O_Si_bridges": 41, "oxygens_on_one_Si": 14, "O_O_bonds": 0}, "structure_from_the_learned_potentials": {"cell_angstrom": [10.5, 10.5, 31.0], "elements": "O O O O Si O Si O O O O O Si O O Si Si Si O Si Si O O O Si O Si O O Si O O O Si O O O O O Si Si O O Si O O O O O Si Si O O O O O O Si Si O Si O O O Si Si O O Si O O Si O Hf Hf O O O O O O O O O O O O Hf O O Hf Hf O O O Hf Hf O O Hf O Hf Hf O Hf Hf Hf Hf O O Hf O Hf O O O O O O O O O O Hf O O O O Hf Hf Hf Hf O O O O Hf O Hf O O Hf O O La O La O O La La O La O O O O O O La La O O O O O O O La La O La La La", "tags": "010011110010000101000110111100010010000011101100100010111111000110101101212112222211122112221222111211121121112222121111211121222112122222212111111111111111111111111111111111", "positions_angstrom": [[7.958, 3.794, 7.659], [6.081, 8.563, 10.083], [5.118, 6.359, 5.359], [9.864, 5.05, 6.108], [2.922, 9.656, 9.597], [0.94, 2.873, 9.881], [4.578, 4.424, 10.216], [1.821, 10.422, 15.124], [9.252, 0.925, 7.81], [0.346, 1.408, 5.677], [6.344, 7.357, 12.256], [6.62, 9.999, 7.673], [1.799, 3.466, 8.621], [5.679, 4.941, 7.448], [5.818, 0.955, 5.5], [10.347, 7.64, 12.398], [1.825, 1.175, 6.355], [6.314, 7.016, 10.676], [1.164, 7.209, 6.566], [4.845, 2.131, 6.05], [5.746, 4.946, 5.815], [8.233, 5.321, 15.889], [5.96, 1.433, 11.807], [1.703, 10.051, 6.36], [0.914, 1.35, 10.664], [5.098, 6.0, 10.265], [8.466, 3.725, 15.647], [5.972, 3.683, 9.697], [5.318, 7.782, 7.688], [0.31, 5.913, 7.14], [3.46, 8.271, 6.014], [9.646, 4.767, 11.942], [8.858, 8.914, 8.839], [5.643, 9.071, 8.622], [3.297, 8.766, 10.928], [2.117, 8.838, 8.439], [7.311, 4.863, 5.35], [4.976, 3.59, 5.299], [1.847, 2.175, 7.643], [2.095, 8.552, 6.84], [9.108, 7.378, 9.433], [8.111, 0.02, 12.043], [7.637, 0.794, 9.754], [9.296, 1.217, 6.181], [9.124, 3.37, 14.139], [3.239, 4.038, 9.263], [4.357, 10.012, 8.94], [9.771, 6.56, 8.165], [7.713, 6.652, 9.888], [6.4, 3.652, 8.132], [5.002, 7.804, 6.088], [8.697, 2.614, 5.605], [10.021, 7.372, 10.809], [8.28, 0.032, 5.631], [10.182, 0.411, 10.16], [9.128, 8.482, 13.146], [4.103, 3.941, 11.676], [8.966, 0.058, 9.128], [7.475, 1.324, 11.275], [1.128, 8.691, 12.347], [6.719, 10.214, 6.036], [3.318, 1.574, 5.777], [5.481, 2.404, 7.561], [7.22, 9.999, 14.3], [8.619, 10.019, 13.475], [8.514, 4.124, 6.162], [2.224, 0.51, 10.123], [6.064, 8.851, 5.411], [8.534, 3.901, 12.656], [9.616, 3.19, 16.634], [1.253, 4.799, 7.872], [2.636, 8.042, 12.253], [6.256, 2.358, 23.878], [7.009, 9.69, 16.305], [7.72, 2.355, 25.27], [10.46, 0.671, 22.118], [1.367, 5.8, 20.768], [1.002, 5.858, 23.881], [1.003, 9.362, 23.877], [1.005, 2.361, 23.887], [8.978, 9.371, 23.68], [3.766, 7.612, 25.637], [9.557, 9.357, 20.25], [8.328, 2.601, 11.684], [4.412, 4.116, 21.767], [6.573, 4.103, 25.7], [3.73, 9.372, 23.681], [3.616, 9.624, 15.536], [7.888, 0.533, 21.627], [3.765, 4.11, 25.647], [5.142, 7.606, 24.171], [7.725, 5.855, 25.269], [2.062, 3.817, 14.121], [1.328, 7.61, 25.69], [8.981, 2.359, 23.688], [5.136, 0.608, 24.17], [10.052, 0.064, 18.596], [0.853, 1.337, 17.56], [0.859, 5.906, 17.59], [10.387, 0.611, 24.172], [5.094, 0.781, 22.116], [8.084, 8.992, 21.565], [2.725, 1.062, 18.43], [6.578, 7.606, 25.696], [4.341, 9.426, 21.523], [9.045, 2.206, 21.578], [7.725, 9.36, 25.266], [3.518, 2.045, 21.486], [1.426, 10.125, 19.492], [9.569, 1.82, 19.63], [2.475, 5.858, 25.266], [6.252, 9.357, 23.881], [2.473, 2.359, 25.275], [9.012, 4.11, 25.644], [9.303, 5.253, 19.561], [1.321, 0.608, 25.699], [8.206, 10.243, 17.877], [8.208, 8.091, 16.027], [2.584, 0.296, 21.858], [7.356, 3.132, 21.051], [9.012, 0.607, 25.645], [10.459, 7.802, 22.087], [6.256, 9.27, 20.651], [3.247, 6.166, 21.435], [6.57, 0.608, 25.696], [2.665, 8.265, 20.958], [3.763, 0.611, 25.643], [1.324, 4.112, 25.701], [10.39, 7.611, 24.168], [9.843, 5.919, 21.395], [0.977, 9.586, 21.408], [10.389, 4.107, 24.176], [3.478, 2.399, 17.056], [8.98, 5.861, 23.684], [9.017, 7.612, 25.637], [3.732, 5.856, 23.684], [2.474, 9.363, 25.265], [3.73, 2.363, 23.689], [5.137, 4.104, 24.175], [5.991, 3.33, 18.658], [6.254, 5.854, 23.885], [5.461, 2.616, 16.981], [4.832, 7.531, 22.12], [4.161, 6.121, 19.752], [6.755, 6.548, 14.51], [5.442, 8.546, 15.84], [6.272, 5.01, 20.466], [9.712, 0.217, 14.391], [4.562, 0.554, 14.338], [0.796, 1.988, 15.01], [5.176, 3.099, 13.498], [2.484, 7.851, 15.984], [2.254, 7.787, 18.408], [7.087, 4.53, 13.032], [3.547, 8.501, 13.531], [6.953, 3.034, 15.625], [5.916, 0.758, 17.21], [4.231, 0.84, 19.849], [2.279, 2.553, 19.93], [0.496, 3.737, 18.772], [2.801, 5.92, 14.725], [7.999, 6.943, 21.215], [4.91, 5.102, 14.823], [2.638, 6.443, 12.238], [0.136, 8.711, 17.587], [10.103, 4.009, 22.027], [0.3, 6.634, 13.577], [3.348, 9.855, 17.522], [6.608, 1.05, 19.76], [0.33, 8.703, 15.268], [0.964, 1.836, 12.177], [1.362, 4.338, 11.981], [9.254, 6.708, 17.688], [5.401, 9.784, 12.611]]}, "structure_after_r2SCAN": {"cell_angstrom": [10.5, 10.5, 31.0], "elements": "O O O O Si O Si O O O O O Si O O Si Si Si O Si Si O O O Si O Si O O Si O O O Si O O O O O Si Si O O Si O O O O O Si Si O O O O O O Si Si O Si O O O Si Si O O Si O O Si O Hf Hf O O O O O O O O O O O O Hf O O Hf Hf O O O Hf Hf O O Hf O Hf Hf O Hf Hf Hf Hf O O Hf O Hf O O O O O O O O O O Hf O O O O Hf Hf Hf Hf O O O O Hf O Hf O O Hf O O La O La O O La La O La O O O O O O La La O O O O O O O La La O La La La", "tags": "010011110010000101000110111100010010000011101100100010111111000110101101212112222211122112221222111211121121112222121111211121222112122222212111111111111111111111111111111111", "positions_angstrom": [[7.958, 3.794, 7.659], [6.066, 8.526, 10.074], [5.118, 6.359, 5.359], [9.864, 5.05, 6.108], [2.928, 9.637, 9.598], [0.942, 2.848, 9.869], [4.55, 4.391, 10.183], [1.84, 10.152, 15.0], [9.252, 0.925, 7.81], [0.346, 1.408, 5.677], [6.352, 7.227, 12.196], [6.62, 9.999, 7.673], [1.799, 3.466, 8.621], [5.679, 4.941, 7.448], [5.818, 0.955, 5.5], [10.336, 7.504, 12.307], [1.825, 1.175, 6.355], [6.297, 6.953, 10.612], [1.164, 7.209, 6.566], [4.845, 2.131, 6.05], [5.746, 4.946, 5.815], [8.089, 4.879, 15.777], [5.896, 1.26, 11.736], [1.703, 10.051, 6.36], [0.909, 1.313, 10.638], [5.062, 5.968, 10.201], [8.374, 3.303, 15.465], [5.966, 3.664, 9.689], [5.318, 7.782, 7.688], [0.31, 5.913, 7.14], [3.46, 8.271, 6.014], [9.466, 4.71, 11.861], [8.858, 8.914, 8.839], [5.643, 9.071, 8.622], [3.285, 8.693, 10.886], [2.117, 8.838, 8.439], [7.311, 4.863, 5.35], [4.976, 3.59, 5.299], [1.847, 2.175, 7.643], [2.095, 8.552, 6.84], [9.083, 7.364, 9.398], [8.091, -0.078, 11.984], [7.584, 0.686, 9.692], [9.296, 1.217, 6.181], [9.054, 3.116, 13.943], [3.254, 4.021, 9.183], [4.357, 10.012, 8.94], [9.771, 6.56, 8.165], [7.686, 6.626, 9.802], [6.4, 3.652, 8.132], [5.002, 7.804, 6.088], [8.697, 2.614, 5.605], [10.036, 7.277, 10.722], [8.28, 0.032, 5.631], [10.177, 0.388, 10.129], [9.104, 8.326, 13.02], [4.036, 3.869, 11.604], [8.96, 0.037, 9.112], [7.408, 1.195, 11.208], [1.114, 8.557, 12.302], [6.719, 10.214, 6.036], [3.318, 1.574, 5.777], [5.481, 2.404, 7.561], [7.233, 9.785, 14.236], [8.608, 9.851, 13.383], [8.514, 4.124, 6.162], [2.228, 0.49, 10.112], [6.064, 8.851, 5.411], [8.414, 3.73, 12.522], [9.563, 2.785, 16.421], [1.253, 4.799, 7.872], [2.614, 7.895, 12.169], [6.198, 1.755, 23.642], [6.976, 9.268, 16.162], [7.663, 1.753, 25.035], [10.392, 0.088, 21.888], [1.314, 5.209, 20.504], [0.945, 5.256, 23.645], [0.946, 8.76, 23.642], [0.948, 1.759, 23.652], [8.921, 8.769, 23.444], [3.71, 7.009, 25.401], [9.504, 8.789, 20.048], [8.276, 2.49, 11.476], [4.324, 3.57, 21.514], [6.516, 3.501, 25.464], [3.673, 8.77, 23.446], [3.601, 9.342, 15.436], [7.82, -0.038, 21.391], [3.708, 3.507, 25.412], [5.086, 7.004, 23.935], [7.668, 5.252, 25.034], [2.06, 3.597, 14.022], [1.271, 7.008, 25.454], [8.924, 1.756, 23.453], [5.08, 0.006, 23.934], [9.992, -0.426, 18.445], [0.76, 0.853, 17.388], [0.891, 5.433, 17.331], [10.33, 0.008, 23.937], [5.032, 0.172, 21.887], [7.996, 8.433, 21.332], [2.631, 0.576, 18.265], [6.521, 7.003, 25.46], [4.278, 8.826, 21.298], [8.97, 1.637, 21.366], [7.668, 8.757, 25.031], [3.455, 1.466, 21.282], [1.363, 9.615, 19.301], [9.507, 1.321, 19.434], [2.418, 5.256, 25.031], [6.195, 8.755, 23.645], [2.416, 1.757, 25.039], [8.955, 3.507, 25.408], [9.247, 4.746, 19.32], [1.264, 0.006, 25.463], [8.127, 9.8, 17.749], [8.16, 7.675, 15.842], [2.532, -0.297, 21.636], [7.285, 2.569, 20.818], [8.955, 0.005, 25.409], [10.439, 7.2, 21.857], [6.18, 8.689, 20.39], [3.215, 5.532, 21.18], [6.512, 0.006, 25.46], [2.605, 7.688, 20.698], [3.706, 0.008, 25.408], [1.267, 3.51, 25.466], [10.333, 7.008, 23.932], [9.803, 5.351, 21.172], [0.921, 9.003, 21.201], [10.332, 3.505, 23.94], [3.372, 1.891, 16.861], [8.922, 5.258, 23.448], [8.96, 7.01, 25.401], [3.675, 5.253, 23.448], [2.417, 8.76, 25.029], [3.673, 1.76, 23.453], [5.08, 3.502, 23.939], [5.925, 2.829, 18.39], [6.197, 5.251, 23.649], [5.362, 2.114, 16.734], [4.767, 6.92, 21.873], [4.092, 5.561, 19.481], [6.688, 6.226, 14.412], [5.408, 8.162, 15.578], [6.258, 4.46, 20.179], [9.717, 0.018, 14.291], [4.56, 0.355, 14.299], [0.819, 1.723, 14.885], [5.0, 2.851, 13.392], [2.426, 7.577, 15.813], [2.212, 7.298, 18.236], [6.948, 4.274, 12.925], [3.544, 8.309, 13.436], [6.901, 2.549, 15.418], [5.799, 0.263, 17.025], [4.176, 0.39, 19.63], [2.178, 2.013, 19.769], [0.452, 3.235, 18.61], [2.799, 5.651, 14.682], [7.954, 6.381, 20.99], [4.859, 4.763, 14.824], [2.579, 6.304, 12.08], [0.066, 8.235, 17.417], [10.04, 3.428, 21.781], [0.274, 6.449, 13.452], [3.34, 9.379, 17.425], [6.535, 0.523, 19.526], [0.298, 8.461, 15.15], [0.933, 1.763, 12.156], [1.19, 4.287, 11.985], [9.258, 6.195, 17.455], [5.411, 9.575, 12.584]]}, "run_times": ["melt and quench of 2 cells with the learned potential PET-MAD, 64 runs (174 atoms): 2,395 to 6,739 s each on 4 vCPUs (AMD EPYC, Intel Xeon).", "r²SCAN relaxation, 128 runs (174 atoms): 139 to 1,175 s each on 16 vCPUs (AMD EPYC, Intel Xeon).", "HSE06 single point, 4 runs (174 atoms): 492 to 1,382 s each on 16 vCPUs (AMD EPYC, Intel Xeon)."]}